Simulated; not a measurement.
{"material": "P2₁/m TaSe₃(001) on P4₂/mnm RuO₂(100)", "family": "joints between two conductors", "design": {"substrate": "RuO2", "film": "TaSe3", "fit": 1}, "method": "One abrupt interface between two stoichiometric slabs in vacuum, at 0 K, with the film strained to the substrate. Indices are on the axes of each space group's standard setting. Each crystal was relaxed beforehand in r²SCAN+rVV10 in VASP. The learned potential PET-MAD ranked its faces and endings, and with D3 chose the arrangement, and but for magnetic metals and some other magnets set the film's thinning and inner displacements and each slab's far face, which DFT holds as they are. r²SCAN+rVV10 in our DFT code (PAW, 480 eV, dipole correction) relaxed up to 6 Å on each side of the interface, and the same atoms of each slab alone, for up to three pairs of endings. The values are those of the pair with the highest work of separation less the cost of its two cuts, which is the potential's less what the bare slabs gain in DFT.", "check_against_measurements": {"summary": "The works were compared with published values for 30 pairs. The 6 pairs of solid elements, whose values rest on estimated surface energies, were 0.27 J/m² off (root mean square), but the 24 of a metal on a carbide, nitride or boride, mostly measured as liquid drops and then raised by 28% (the median by which the solid metals' calculated surface energies exceed their liquids' measured surface tensions), were 1.3 J/m² too high on average, and their differences hardly beat predicting none (1.15 against 1.26 J/m²). The work functions of 41 faces, nearly all of elements, were 0.31 eV off, and 0.11 eV too low on average. Works between other compounds, and the distance, are unchecked. About a fifth of the library was added after this comparison: most of its magnets, ordered alloys and semimetals, every crystal of over 24 atoms, and those with Pr, Nd or a noble gas.", "properties": {"work of separation": {"bar": "missed, with an error in a change of 1.18 J/m², against a bar of 0.45 and 1.44 for predicting no change", "least_change_taken_as_resolved": "1.45 J/m²"}, "contact potential": {"bar": "missed, with an error in a change of 0.41 eV, against a bar of 0.30 and 0.82 for predicting no change", "least_change_taken_as_resolved": "0.45 eV"}}}, "warnings": ["Nothing tests how far the two crystals would react in time, or whether this interface could be grown. Other faces, endings or oxygen contents can give very different values."], "substrate": {"formula": "RuO2", "space_group": "P4_2/mnm", "lattice_lengths_A": [4.469, 4.469, 3.11], "face": "(100)", "cells_in_the_ending": 1, "outer_planes_before_relaxing": "O, Ru at 0.9 Å, O at 1.7 Å, O at 2.2 Å", "on_the_relaxed_bare_face": "each element's outermost atom lies at a depth of 0.0 Å for O and 0.9 Å for Ru", "bare_work_function_eV": 5.8}, "film": {"formula": "TaSe3", "space_group": "P2_1/m", "lattice_lengths_A": [9.876, 3.516, 10.539], "face": "(001)", "cells_in_the_ending": 1, "outer_planes_before_relaxing": "Se, Se₂ at 0.6 Å, Ta at 1.1 Å, Ta at 2.5 Å", "on_the_relaxed_bare_face": "each element's outermost atom lies at a depth of 0.0 Å for Se and 1.4 Å for Ta", "note": "The lattice lengths are the unstrained crystal's, and the bare levels the strained film's.", "bare_work_function_eV": 5.68}, "fit": "3 cells of TaSe₃(001) on 8 of RuO₂(100), with [010] along [01-1], in 111.2 Å² and 240 atoms; the film is strained by +4.1% and +2.5% in the plane and −1.0% along its normal", "values": {"work_of_separation_J_per_m2": 0.48, "shortest_distance_across_A": 1.9, "contact_potential_eV": -0.12}, "standard_errors": {}, "definitions": {"work_of_separation_J_per_m2": "The energy to part the interface into two relaxed slabs, with the film still strained.", "shortest_distance_across_A": "The shortest distance between an atom of the substrate and one of the film.", "contact_potential_eV": "The film's work function less the substrate's, on the bare faces that join."}, "search": ["the learned potential PET-MAD, with D3's dispersion, relaxed 32 placings, and has a work of separation of 0.47 J/m² for this one", "RuO₂ ends, before relaxing and in one cell of its face, in O, Ru at 0.9 Å, O at 1.7 Å, O at 2.2 Å", "TaSe₃ ends, before relaxing and in one cell of its face, in Se, Se₂ at 0.6 Å, Ta at 1.1 Å, Ta at 2.5 Å"], "other_endings": [], "bonding": "shortest distance across 1.90 Å (Se–O, the film's atom first); contacts within 1.17 times their covalent radii and 0.7 Å of both atoms' shortest: Se–O 1.8 per nm² at 1.90 Å, Ta–O 0.9 per nm² at 1.98 Å, Se–Ru 0.9 per nm² at 2.57 Å", "structure": {"cell_A": [[6.22, 8.937, 0.0], [-6.22, 8.937, 0.0], [0.0, 0.0, 48.0]], "symbols": "O Ru O O Ru O O Ru O O Ru O O Ru O O Ru O O Ru O O Ru O O Ru O O Ru O O Ru O O Ru O O Ru O O Ru O O Ru O O Ru O O Ru O O Ru O O Ru O O Ru O O Ru O O Ru O O Ru O O Ru O O Ru O O Ru O O Ru O O Ru O O Ru O O Ru O O Ru O O Ru O O Ru O O Ru O O Ru O O Ru O O Ru O O Ru O O Ru O O Ru O O Ru O O Ru O O Ru O O Ru O O Ru O O Ru O O Ru O O Ru O Se Se Se Ta Ta Se Se Se Se Se Se Ta Ta Se Se Se Se Se Se Ta Ta Se Se Se Se Se Se Ta Ta Se Se Se Se Se Se Ta Ta Se Se Se Se Se Se Ta Ta Se Se Se Se Se Se Ta Ta Se Se Se Se Se Se Ta Ta Se Se Se Se Se Se Ta Ta Se Se Se Se Se Se Ta Ta Se Se Se Se Se Se Ta Ta Se Se Se Se Se Se Ta Ta Se Se Se", "substrate_atoms": 144, "positions_from_the_learned_potential_A": [[-3.11, 6.06, 7.33], [-1.56, 6.63, 8.26], [-3.11, 7.6, 9.11], [-1.55, 5.34, 9.63], [-3.11, 4.47, 10.5], [-1.55, 8.07, 11.37], [-3.11, 5.84, 11.88], [-1.56, 6.7, 12.75], [-3.11, 7.57, 13.62], [-1.56, 5.34, 14.11], [3.11, 13.41, 14.98], [-1.56, 8.09, 15.82], [-3.1, 5.85, 16.34], [-1.54, 6.74, 17.2], [-3.12, 7.59, 18.03], [-1.5, 5.43, 18.62], [-3.05, 4.53, 19.41], [-1.66, 7.91, 20.29], [-3.11, 10.53, 7.33], [-1.56, 11.09, 8.26], [-3.11, 12.07, 9.11], [-1.55, 9.81, 9.63], [-3.11, 8.94, 10.5], [-1.55, 12.54, 11.37], [-3.11, 10.31, 11.88], [-1.56, 11.17, 12.75], [-3.11, 12.04, 13.62], [-1.56, 9.81, 14.11], [-3.12, 8.95, 14.97], [-1.55, 12.52, 15.85], [-3.12, 10.3, 16.37], [-1.55, 11.15, 17.25], [-3.11, 12.03, 18.07], [-1.55, 9.81, 18.7], [-3.17, 8.86, 19.37], [-1.56, 12.72, 20.34], [-0.0, 1.59, 7.33], [-4.67, 11.09, 8.26], [0.0, 3.13, 9.11], [-4.67, 9.81, 9.63], [0.0, 0.01, 10.5], [1.56, 3.6, 11.37], [0.0, 1.37, 11.88], [-4.67, 11.17, 12.75], [-0.0, 3.1, 13.62], [-4.67, 9.81, 14.11], [-0.0, 0.02, 14.98], [1.55, 3.62, 15.84], [-0.02, 1.4, 16.36], [1.53, 2.27, 17.23], [-0.02, 3.15, 18.15], [-4.69, 9.85, 18.6], [-0.02, 17.8, 19.41], [1.6, 3.74, 20.34], [-0.0, 6.06, 7.33], [1.55, 6.63, 8.26], [0.0, 7.6, 9.11], [1.56, 5.34, 9.63], [0.0, 4.47, 10.5], [1.56, 8.07, 11.37], [0.0, 5.84, 11.88], [1.56, 6.7, 12.75], [0.0, 7.57, 13.62], [1.56, 5.34, 14.11], [-0.0, 4.48, 14.97], [1.56, 8.08, 15.83], [-0.0, 5.85, 16.33], [1.53, 6.71, 17.2], [0.0, 7.63, 18.04], [1.54, 5.35, 18.61], [0.02, 4.51, 19.5], [1.63, 7.97, 20.15], [-0.0, 10.53, 7.33], [1.55, 11.09, 8.26], [0.0, 12.07, 9.11], [1.56, 9.81, 9.63], [0.0, 8.94, 10.5], [1.56, 12.54, 11.37], [0.0, 10.31, 11.88], [1.56, 11.17, 12.75], [-0.0, 12.04, 13.62], [1.56, 9.81, 14.11], [0.0, 8.95, 14.98], [1.56, 12.54, 15.86], [0.02, 10.29, 16.38], [1.56, 11.17, 17.27], [-0.0, 12.01, 18.11], [1.58, 9.82, 18.69], [0.05, 8.87, 19.56], [1.57, 12.68, 20.38], [-0.0, 14.99, 7.33], [1.55, 15.56, 8.26], [0.0, 16.54, 9.11], [1.56, 14.28, 9.63], [0.0, 13.41, 10.5], [-4.66, 8.07, 11.37], [0.0, 14.78, 11.88], [1.56, 15.64, 12.75], [-0.0, 16.51, 13.62], [1.56, 14.28, 14.11], [0.0, 13.39, 14.98], [-4.67, 8.08, 15.83], [0.01, 14.76, 16.34], [-4.66, 6.71, 17.19], [0.0, 16.51, 18.06], [1.58, 14.28, 18.6], [-0.05, 13.37, 19.38], [-4.69, 8.27, 20.35], [3.11, 6.06, 7.33], [-1.56, 15.56, 8.26], [3.11, 7.6, 9.11], [-1.55, 14.28, 9.63], [3.11, 4.47, 10.5], [4.67, 8.07, 11.37], [3.11, 5.84, 11.88], [4.67, 6.7, 12.75], [3.11, 7.57, 13.62], [-1.56, 14.28, 14.11], [-3.11, 13.4, 14.98], [4.67, 8.08, 15.82], [3.1, 5.83, 16.34], [-1.55, 15.65, 17.18], [3.12, 7.57, 18.0], [-1.58, 14.31, 18.58], [-3.11, 13.31, 19.42], [4.67, 8.17, 20.34], [3.11, 10.53, 7.33], [4.66, 11.09, 8.26], [3.11, 12.07, 9.11], [4.67, 9.81, 9.63], [3.11, 8.94, 10.5], [-1.55, 3.6, 11.37], [3.11, 10.31, 11.88], [4.67, 11.17, 12.75], [3.11, 12.04, 13.62], [4.67, 9.81, 14.11], [3.11, 8.95, 14.98], [-1.56, 3.62, 15.85], [3.12, 10.32, 16.38], [-1.55, 2.29, 17.26], [3.12, 12.08, 18.15], [4.66, 9.87, 18.64], [3.14, 8.79, 19.39], [-1.74, 4.41, 20.93], [3.12, 5.69, 40.67], [0.63, 7.43, 39.92], [-0.59, 10.48, 39.71], [3.19, 7.86, 39.24], [-0.96, 8.53, 37.98], [2.95, 5.81, 37.59], [-1.47, 11.1, 37.44], [1.59, 8.96, 37.27], [-0.89, 8.48, 35.25], [2.17, 6.34, 35.12], [-2.22, 11.64, 34.9], [1.65, 8.92, 34.54], [-2.48, 9.63, 33.2], [1.33, 6.88, 32.83], [0.09, 10.03, 32.58], [-2.8, 12.08, 32.13], [-2.26, 9.49, 30.41], [3.14, 5.57, 29.96], [1.91, 8.72, 29.71], [-2.57, 11.94, 29.35], [1.58, 6.69, 28.0], [-2.85, 9.93, 27.65], [1.06, 9.27, 27.41], [4.12, 7.12, 27.29], [1.62, 6.65, 25.3], [-3.65, 10.51, 25.0], [0.21, 9.88, 24.98], [4.18, 7.08, 24.59], [0.09, 7.88, 23.37], [-4.47, 11.11, 22.78], [2.6, 8.2, 22.7], [0.02, 10.02, 21.84], [1.04, 2.71, 40.67], [-1.45, 4.45, 39.92], [-2.67, 7.5, 39.71], [1.12, 4.88, 39.24], [-3.03, 5.55, 37.98], [0.88, 2.83, 37.59], [-3.54, 8.12, 37.44], [-0.49, 5.99, 37.27], [-2.97, 5.5, 35.25], [0.1, 3.36, 35.12], [-4.29, 8.66, 34.9], [-0.42, 5.94, 34.54], [-4.56, 6.65, 33.2], [-0.74, 3.91, 32.83], [-1.98, 7.05, 32.58], [-4.87, 9.1, 32.13], [-4.33, 6.51, 30.41], [1.07, 2.59, 29.96], [-0.16, 5.74, 29.71], [-4.65, 8.96, 29.35], [-0.49, 3.71, 28.0], [1.3, 15.89, 27.65], [-1.01, 6.3, 27.41], [2.05, 4.14, 27.29], [-0.43, 3.66, 25.15], [0.56, 16.43, 25.1], [-1.87, 6.72, 24.69], [2.11, 4.17, 24.51], [-1.92, 4.64, 22.91], [-0.28, 16.93, 22.86], [0.6, 5.4, 22.54], [-2.08, 7.41, 22.11], [5.19, 8.67, 40.67], [2.7, 10.41, 39.92], [1.48, 13.46, 39.71], [-0.96, 1.9, 39.24], [1.12, 11.51, 37.98], [5.02, 8.79, 37.59], [0.61, 14.08, 37.44], [3.66, 11.94, 37.27], [1.18, 11.46, 35.25], [4.24, 9.32, 35.12], [-0.14, 14.62, 34.9], [3.72, 11.9, 34.54], [-0.41, 12.61, 33.2], [3.41, 9.86, 32.83], [2.17, 13.0, 32.58], [-0.72, 15.06, 32.13], [-0.18, 12.47, 30.41], [5.21, 8.55, 29.96], [3.98, 11.7, 29.71], [-0.5, 14.92, 29.35], [3.66, 9.67, 28.0], [-0.77, 12.91, 27.65], [3.14, 12.25, 27.41], [-0.03, 1.16, 27.29], [3.71, 9.62, 25.31], [-1.52, 13.44, 25.13], [2.45, 12.84, 24.77], [-0.01, 1.09, 24.52], [2.07, 10.66, 23.36], [-2.37, 14.08, 22.83], [4.58, 10.97, 22.54], [1.68, 13.0, 22.28]], "relaxed_positions_A": [[-3.11, 6.06, 7.33], [-1.56, 6.63, 8.26], [-3.11, 7.6, 9.11], [-1.55, 5.34, 9.63], [-3.11, 4.47, 10.5], [-1.55, 8.07, 11.37], [-3.11, 5.84, 11.88], [-1.56, 6.7, 12.75], [-3.11, 7.57, 13.62], [-1.56, 5.34, 14.11], [3.11, 13.4, 14.98], [-1.56, 8.08, 15.83], [-3.1, 5.83, 16.34], [-1.54, 6.72, 17.2], [-3.11, 7.59, 18.02], [-1.5, 5.4, 18.59], [-3.06, 4.52, 19.4], [-1.66, 7.88, 20.31], [-3.11, 10.53, 7.33], [-1.56, 11.09, 8.26], [-3.11, 12.07, 9.11], [-1.55, 9.81, 9.63], [-3.11, 8.94, 10.5], [-1.55, 12.54, 11.37], [-3.11, 10.31, 11.88], [-1.56, 11.17, 12.75], [-3.11, 12.04, 13.62], [-1.56, 9.81, 14.11], [-3.11, 8.94, 14.97], [-1.55, 12.51, 15.85], [-3.12, 10.3, 16.37], [-1.55, 11.15, 17.25], [-3.11, 12.05, 18.08], [-1.55, 9.84, 18.72], [-3.17, 8.86, 19.37], [-1.55, 12.71, 20.36], [-0.0, 1.59, 7.33], [-4.67, 11.09, 8.26], [0.0, 3.13, 9.11], [-4.67, 9.81, 9.63], [0.0, 0.01, 10.5], [1.56, 3.6, 11.37], [0.0, 1.37, 11.88], [-4.67, 11.17, 12.75], [0.0, 3.1, 13.62], [-4.67, 9.81, 14.11], [-0.0, 0.01, 14.97], [1.55, 3.6, 15.85], [-0.01, 1.39, 16.37], [1.55, 2.27, 17.23], [-0.0, 3.15, 18.13], [-4.7, 9.86, 18.59], [-0.02, 17.81, 19.41], [1.61, 3.79, 20.32], [-0.0, 6.06, 7.33], [1.55, 6.63, 8.26], [0.0, 7.6, 9.11], [1.56, 5.34, 9.63], [0.0, 4.47, 10.5], [1.56, 8.07, 11.37], [0.0, 5.84, 11.88], [1.56, 6.7, 12.75], [0.0, 7.57, 13.62], [1.56, 5.34, 14.11], [-0.0, 4.46, 14.97], [1.56, 8.07, 15.83], [-0.01, 5.84, 16.33], [1.53, 6.71, 17.19], [-0.0, 7.61, 18.03], [1.55, 5.35, 18.6], [0.03, 4.51, 19.48], [1.61, 8.02, 20.16], [-0.0, 10.53, 7.33], [1.55, 11.09, 8.26], [0.0, 12.07, 9.11], [1.56, 9.81, 9.63], [0.0, 8.94, 10.5], [1.56, 12.54, 11.37], [0.0, 10.31, 11.88], [1.56, 11.17, 12.75], [0.0, 12.04, 13.62], [1.56, 9.81, 14.11], [0.0, 8.94, 14.98], [1.56, 12.52, 15.86], [0.01, 10.29, 16.38], [1.56, 11.17, 17.27], [0.0, 12.02, 18.09], [1.57, 9.82, 18.67], [0.04, 8.86, 19.53], [1.58, 12.65, 20.39], [-0.0, 14.99, 7.33], [1.55, 15.56, 8.26], [0.0, 16.54, 9.11], [1.56, 14.28, 9.63], [0.0, 13.41, 10.5], [-4.66, 8.07, 11.37], [0.0, 14.78, 11.88], [1.56, 15.64, 12.75], [0.0, 16.51, 13.62], [1.56, 14.28, 14.11], [0.0, 13.38, 14.98], [-4.67, 8.07, 15.82], [0.01, 14.76, 16.34], [-4.65, 6.71, 17.18], [0.01, 16.5, 18.06], [1.58, 14.31, 18.62], [-0.04, 13.36, 19.38], [-4.7, 8.3, 20.35], [3.11, 6.06, 7.33], [-1.56, 15.56, 8.26], [3.11, 7.6, 9.11], [-1.55, 14.28, 9.63], [3.11, 4.47, 10.5], [4.67, 8.07, 11.37], [3.11, 5.84, 11.88], [4.67, 6.7, 12.75], [3.11, 7.57, 13.62], [-1.56, 14.28, 14.11], [-3.11, 13.39, 14.97], [4.67, 8.07, 15.82], [3.11, 5.83, 16.33], [-1.54, 15.64, 17.18], [3.11, 7.57, 17.99], [-1.59, 14.32, 18.57], [-3.08, 13.35, 19.44], [4.67, 8.17, 20.32], [3.11, 10.53, 7.33], [4.66, 11.09, 8.26], [3.11, 12.07, 9.11], [4.67, 9.81, 9.63], [3.11, 8.94, 10.5], [-1.55, 3.6, 11.37], [3.11, 10.31, 11.88], [4.67, 11.17, 12.75], [3.11, 12.04, 13.62], [4.67, 9.81, 14.11], [3.11, 8.94, 14.98], [-1.56, 3.61, 15.85], [3.12, 10.31, 16.38], [-1.55, 2.29, 17.25], [3.12, 12.1, 18.11], [4.64, 9.9, 18.65], [3.14, 8.81, 19.38], [-1.82, 4.48, 20.95], [3.07, 5.72, 40.67], [0.58, 7.45, 39.93], [-0.64, 10.51, 39.72], [3.14, 7.88, 39.25], [-1.0, 8.56, 37.99], [2.9, 5.83, 37.6], [-1.52, 11.13, 37.45], [1.54, 8.99, 37.27], [-0.94, 8.51, 35.26], [2.12, 6.37, 35.13], [-2.27, 11.66, 34.91], [1.6, 8.95, 34.55], [-2.53, 9.66, 33.2], [1.28, 6.91, 32.83], [0.04, 10.05, 32.59], [-2.85, 12.1, 32.14], [-2.3, 9.51, 30.42], [3.09, 5.6, 29.97], [1.86, 8.74, 29.72], [-2.62, 11.97, 29.36], [1.53, 6.72, 28.0], [-2.9, 9.95, 27.66], [1.01, 9.3, 27.42], [4.07, 7.14, 27.3], [1.62, 6.65, 25.3], [-3.65, 10.49, 25.08], [0.23, 9.87, 24.96], [4.18, 7.07, 24.59], [0.09, 7.87, 23.32], [-4.52, 11.11, 22.78], [2.6, 8.21, 22.69], [0.01, 10.06, 21.8], [0.99, 2.74, 40.67], [-1.5, 4.47, 39.93], [-2.71, 7.53, 39.72], [1.07, 4.9, 39.25], [-3.08, 5.58, 37.99], [0.83, 2.86, 37.6], [-3.59, 8.15, 37.45], [-0.54, 6.01, 37.27], [-3.01, 5.53, 35.26], [0.05, 3.39, 35.13], [-4.34, 8.68, 34.91], [-0.47, 5.97, 34.55], [-4.61, 6.68, 33.2], [-0.79, 3.93, 32.83], [-2.03, 7.07, 32.59], [-4.92, 9.12, 32.14], [-4.38, 6.54, 30.42], [1.02, 2.62, 29.97], [-0.21, 5.77, 29.72], [-4.69, 8.99, 29.36], [-0.54, 3.74, 28.0], [1.25, 15.91, 27.66], [-1.06, 6.32, 27.42], [2.0, 4.16, 27.3], [-0.46, 3.67, 25.18], [0.54, 16.43, 25.15], [-1.87, 6.76, 24.7], [2.09, 4.14, 24.51], [-1.99, 4.66, 22.91], [-0.32, 16.99, 22.85], [0.53, 5.39, 22.54], [-2.13, 7.49, 22.11], [5.14, 8.7, 40.67], [2.65, 10.43, 39.93], [1.43, 13.49, 39.72], [-1.0, 1.92, 39.25], [1.07, 11.54, 37.99], [4.97, 8.81, 37.6], [0.56, 14.11, 37.45], [3.61, 11.97, 37.27], [1.13, 11.49, 35.26], [4.19, 9.35, 35.13], [-0.19, 14.64, 34.91], [3.67, 11.93, 34.55], [-0.46, 12.64, 33.2], [3.36, 9.89, 32.83], [2.12, 13.03, 32.59], [-0.77, 15.08, 32.14], [-0.23, 12.49, 30.42], [5.16, 8.58, 29.97], [3.94, 11.72, 29.72], [-0.55, 14.94, 29.36], [3.61, 9.7, 28.0], [-0.82, 12.93, 27.66], [3.09, 12.28, 27.42], [-0.07, 1.19, 27.3], [3.7, 9.62, 25.3], [-1.55, 13.45, 25.17], [2.4, 12.83, 24.78], [0.0, 1.11, 24.54], [2.08, 10.67, 23.31], [-2.45, 14.12, 22.81], [4.59, 11.03, 22.53], [1.62, 13.03, 22.25]], "largest_force_eV_per_A": 0.082}, "run_times": ["structure search with the learned potential PET-MAD and D3 (240 atoms): 505 s on 16 vCPUs (AMD EPYC).", "r²SCAN+rVV10 relaxation of a slab in our DFT code, 3 runs (96 to 240 atoms): 198 to 2,791 s each on 16 vCPUs (Intel Xeon).", "r²SCAN+rVV10 single point of a slab in our DFT code (240 atoms): 806 s on 60 vCPUs (Intel Xeon).", "r²SCAN+rVV10 single point of a slab in our DFT code, 2 runs (96 to 144 atoms): 412 to 610 s each on 16 vCPUs (Intel Xeon)."]}